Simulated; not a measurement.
{"formula": "C14H15N3OS2", "space_group": "P-1", "property": "band gap", "method": {"name": "HSE06, without phonons or spin–orbit coupling, but for the values that name the coupling", "program": "dft", "known_error": ""}, "notes": ["Coordinates of k are in the reciprocal axes of the conventional cell."], "values": {"band_gap_eV": 3.74, "gap_type": "direct", "valence_top_at": "zone-boundary point k = (0, 0.5, 0)", "conduction_bottom_at": "zone-boundary point k = (0, 0.5, 0)", "least_direct_gap_eV": 3.74, "band_gap_with_spin_orbit_eV": 3.74}, "structure": {"cell": {"a": 4.478, "b": 12.277, "c": 13.276, "alpha": 66.5, "beta": 86.32, "gamma": 88.54}, "sites": [["C", "2i", 0.0406, 0.2871, 0.4105], ["C", "2i", 0.0535, 0.3551, 0.0963], ["C", "2i", 0.184, 0.7973, 0.7378], ["C", "2i", 0.1985, 0.1485, 0.1516], ["C", "2i", 0.1971, 0.7237, 0.1284], ["C", "2i", 0.209, 0.8457, 0.0619], ["C", "2i", 0.2684, 0.3652, 0.5317], ["C", "2i", 0.2631, 0.1508, 0.5838], ["C", "2i", 0.3293, 0.1775, 0.6828], ["C", "2i", 0.3787, 0.6445, 0.1033], ["C", "2i", 0.4098, 0.1918, 0.0567], ["C", "2i", 0.4032, 0.8874, 0.9696], ["C", "2i", 0.4209, 0.3145, 0.9896], ["C", "2i", 0.4575, 0.3032, 0.63], ["H", "2i", 0.0989, 0.584, 0.8859], ["H", "2i", 0.0684, 0.4061, 0.5535], ["H", "2i", 0.0428, 0.6904, 0.2005], ["H", "2i", 0.0674, 0.9071, 0.0834], ["H", "2i", 0.078, 0.0884, 0.6017], ["H", "2i", 0.1198, 0.1751, 0.7307], ["H", "2i", 0.3285, 0.7221, 0.7445], ["H", "2i", 0.3128, 0.8735, 0.7331], ["H", "2i", 0.3097, 0.7003, 0.3985], ["H", "2i", 0.3875, 0.433, 0.4612], ["H", "2i", 0.3699, 0.5501, 0.1542], ["H", "2i", 0.45, 0.3496, 0.6851], ["H", "2i", 0.4163, 0.981, 0.9167], ["H", "2i", 0.4599, 0.1161, 0.5527], ["H", "2i", 0.4827, 0.1125, 0.7356], ["O", "2i", 0.1624, 0.0442, 0.2155], ["N", "2i", 0.0286, 0.2378, 0.1676], ["N", "2i", 0.1821, 0.2682, 0.5011], ["N", "2i", 0.2381, 0.3952, 0.0113], ["S", "2i", -0.0071, 0.1524, 0.3917], ["S", "2i", 0.0781, 0.5798, 0.6741]], "relaxed_in": "r²SCAN+rVV10", "starting_structure": "a measured one from the Crystallography Open Database"}, "ground_state": {"method": "r²SCAN+rVV10", "program": "dft", "energy_above_hull_meV_per_atom": 184, "band_gap_eV": 2.92, "magnetic_order": "none"}, "notes_on_the_results": {"notes": ["Spin–orbit coupling doesn't change the gap in r²SCAN on this structure, and so is taken not to change HSE06's.", "The remaining notes are on the crystal's structure and ground state.", "Its volume ends 6% smaller than in the measured structure from which it began. The calculation leaves out thermal and zero-point expansion."]}, "run_times": {"this_property": ["HSE06 single point with band energies (70 atoms, 20 k-points, bands at 6 k-points): 83 s on 32 vCPUs (Intel Xeon).", "r²SCAN single point, 2 runs (70 atoms): 8 s (16 k-points) and 18 s (72 k-points) on 16 vCPUs (AMD EPYC).", "r²SCAN single point with band energies, 2 runs (70 atoms, 16 k-points): 9 s (bands at 24 k-points) and 25 s (bands at 95 k-points) on 16 vCPUs (AMD EPYC).", "r²SCAN+SOC single point with band energies (70 atoms, 16 k-points, with a search for the band edges over many further k-points): 27 s on 16 vCPUs (AMD EPYC).", "Together these used 67 vCPU-minutes.", "Of these, the runs added for a study of the band edges with spin–orbit coupling (methods run: r²SCAN, r²SCAN+SOC) used 23 vCPU-minutes.", "A calculation may also rest on runs that weren't added for it."]}}